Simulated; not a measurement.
{"formula": "LaMoN3", "space_group": "R3c", "property": "Pockels effect", "method": {"name": "r²SCAN perturbation theory for χ⁽²⁾, the Raman tensors, the Born charges and the vibrations at Γ, in a clamped cell at 0 K and at low optical frequency", "program": "The DFT code, with our own scripts for combining those by Veithen, Gonze and Ghosez's formula", "known_error": "In our tests on three crystals whose gaps in r²SCAN are under 1.5 eV, CdSe's r was 0.9 times the measured one, GaAs's 1.4 times, and CuCl's had the wrong sign."}, "notes": ["r is in Voigt's notation, with x along a and z along c. Symmetry gives the entries that aren't listed, and all change sign in the inverted crystal.", "Each largest value is over all polarisations of the light and directions of the field. The field's sense, which isn't given, is the one that makes r positive, and its parts' signs follow that.", "A field E changes the refractive index n by −n³rE/2.", "The remaining notes are on the crystal's structure and ground state.", "The gap in r²SCAN is typically 20 to 30% too narrow, by our tests."], "structure": {"cell": {"a": 5.694, "c": 14.031}, "sites": [["La", "6a", 0, 0, 0], ["Mo", "6a", 0, 0, 0.247], ["N", "18b", 0.1147, 0.335, 0.3561]], "relaxed_in": "r²SCAN", "starting_structure": "a calculated one from the Materials Project"}, "values": {"largest_r_pm_per_V": 17.9, "largest_n3r_pm_per_V": 662, "largest_n3r_over_the_permittivity_along_the_field_pm_per_V": 15.8, "of_the_largest_r": {"light_polarised": "at θ = 43° from z and φ = −30° from x", "field": "at θ = 58° from z and φ = −30° from x", "electrons_part_pm_per_V": 2.96, "ions_part_pm_per_V": 14.9, "clamped_permittivity_along_the_field": 70.1, "vibrations_that_give_most": [{"frequency_cm-1": 290, "part_pm_per_V": 5.28, "kinetic_energy": "71% on N and 27% on Mo"}, {"frequency_cm-1": 93, "part_pm_per_V": 3.1, "kinetic_energy": "86% on N and 12% on La"}, {"frequency_cm-1": 389, "part_pm_per_V": 2.78, "kinetic_energy": "72% on N and 28% on Mo"}]}, "of_the_largest_n3r": {"light_polarised": "at θ = 56° from z and φ = −30° from x", "field": "at θ = 63° from z and φ = −30° from x", "refractive_index": 3.395, "r_pm_per_V": 16.9, "electrons_part_pm_per_V": 2.34, "ions_part_pm_per_V": 14.6, "vibrations_that_give_most": [{"frequency_cm-1": 290, "part_pm_per_V": 5.73, "kinetic_energy": "71% on N and 27% on Mo"}, {"frequency_cm-1": 93, "part_pm_per_V": 3.54, "kinetic_energy": "86% on N and 12% on La"}]}, "of_the_largest_n3r_over_the_permittivity": {"light_polarised": "at θ = 39° from z and φ = −30° from x", "field": "at θ = 12° from z and φ = −30° from x", "refractive_index": 3.222, "r_pm_per_V": 13.0, "electrons_part_pm_per_V": 3.54, "ions_part_pm_per_V": 9.46, "clamped_permittivity_along_the_field": 27.6, "vibrations_that_give_most": [{"frequency_cm-1": 389, "part_pm_per_V": 5.41, "kinetic_energy": "72% on N and 28% on Mo"}, {"frequency_cm-1": 771, "part_pm_per_V": 1.63, "kinetic_energy": "98% on N"}]}, "r_pm_per_V": {"r33": -13.7, "r51": -13.3, "r13": -4.79, "r22": -4.06}, "electrons_parts_pm_per_V": {"r33": -4.71, "r51": -1.61, "r13": -1.12, "r22": 0.02}, "ions_parts_pm_per_V": {"r33": -9.02, "r51": -11.7, "r13": -3.67, "r22": -4.08}, "refractive_indices_for_light_polarised": {"across c": 3.622, "along c": 3.022}}, "ground_state": {"method": "r²SCAN", "program": "dft", "energy_above_hull_meV_per_atom": 0, "magnetic_order": "none"}, "notes_on_the_results": {"notes": ["The electrons' response keeps r²SCAN's own gap, which is about 1.5 eV on its k-mesh, though a mesh can miss the band edges. The cell is clamped, as above its acoustic resonances, so the part that a piezoelectric strain adds is left out."]}, "run_times": {"this_property": ["r²SCAN DFPT Raman tensors and χ⁽²⁾ with their ground state (10 atoms, 4×4×4 k-mesh, 7×7×7 k-mesh for the density and further k-points of its own for the field's response): 95 s on 16 vCPUs (AMD EPYC).", "r²SCAN DFPT Γ-point phonons, permittivity and Born charges with their ground state (10 atoms, 5×5×5 k-mesh, further k-points of its own for the field's response): 26 s on 16 vCPUs (AMD EPYC).", "Together these used 32 vCPU-minutes."]}}